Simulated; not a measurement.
{"formula": "Ca3Ge4", "space_group": "P6_3/m", "property": "band gap", "method": {"name": "HSE06, without phonons or spin–orbit coupling, but for the values that name the coupling", "program": "dft", "known_error": "In our tests on 27 semiconductors to which it gave under 1 eV, HSE06 missed the measured gap by 0.2 eV on average."}, "notes": ["HSE06's band edges were sought on its k-mesh, at points where the ground state's bands lie at or near their edges, and where its own levels pointed to a narrower gap. So a place that symmetry doesn't fix is usually taken from those bands, and is only rough.", "Coordinates of k are in the reciprocal axes of the conventional cell."], "caution": "The crystal's structure or ground state is in some doubt; see the notes after the results.", "structure": {"cell": {"a": 8.711, "c": 15.166}, "sites": [["Ca", "2a", 0, 0, 0.25], ["Ca", "2b", 0, 0, 0], ["Ca", "2c", "1/3", "2/3", 0.25], ["Ca", "12i", 0.0914, 0.4252, 0.5997], ["Ge", "2d", "2/3", "1/3", 0.25], ["Ge", "4f", "1/3", "2/3", 0.0526], ["Ge", "6h", 0.3697, 0.0563, 0.25], ["Ge", "12i", 0.0897, 0.3462, 0.1049]], "relaxed_in": "r²SCAN", "starting_structure": "a calculated one from the Materials Project"}, "values": {"band_gap_eV": 0.7, "gap_type": "indirect", "valence_top_at": "near k = (0.25, 0.05, 0)", "conduction_bottom_at": "near k = (0.43, 0.13, 0)", "least_direct_gap_eV": 0.76, "least_direct_gap_at": "near k = (0.43, 0.07, 0)", "band_gap_with_spin_orbit_eV": 0.7}, "ground_state": {"method": "r²SCAN", "program": "dft", "energy_above_hull_meV_per_atom": 13, "band_gap_eV": 0.48, "magnetic_order": "none"}, "notes_on_the_results": {"notes": ["At their nearest, the two edges' k-points lie 0.19 Å⁻¹ apart.", "Spin–orbit coupling doesn't change the gap in r²SCAN on this structure, and so is taken not to change HSE06's.", "The remaining notes are on the crystal's structure and ground state.", "Learned potentials relaxed some other structures of this formula and put them higher, and DFT didn't calculate them, so one may still be lower."]}, "run_times": {"this_property": ["HSE06 single point with band energies (42 atoms, 2×2×2 k-mesh, bands at 5 k-points): 40 s on 32 vCPUs (AMD EPYC).", "r²SCAN+SOC single point with band energies (42 atoms, 18 k-points, with a search for the band edges over many further k-points): 83 s on 16 vCPUs (Intel Xeon).", "Together these used 43 vCPU-minutes.", "Of these, the runs added for a study of the band edges with spin–orbit coupling (methods run: r²SCAN+SOC) used 22 vCPU-minutes.", "A calculation may also rest on runs that weren't added for it."]}}